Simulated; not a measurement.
{"formula": "CoAl4B2O10", "space_group": "P2_1/c", "property": "lattice thermal conductivity", "of": {"temperature_K": 300}, "method": {"name": "the phonons' Boltzmann equation with three-phonon, four-phonon and isotope scattering but none by spins, and wave-like tunnelling between branches, on forces from r²SCAN+U", "program": "The DFT code, phono3py 4.13 and FourPhonon 1.3, with our own scripts for the force constants", "known_error": "In our test of r²SCAN near 300 K on 44 crystals that are bonded in three dimensions, it lay typically 13% above single crystals' measured values and 50% above polycrystals', and one in ten was off by a factor of 2. None of those was a metal or a magnet, or held hydrogen."}, "notes": ["The crystal is taken as perfectly ordered, and any mixing of its elements on one kind of site, as in a solid solution, would usually lower the conductivity, and greatly if their masses differ widely.", "The conductivity is a mean over directions, for the perfect lattice as it is at 0 K, whether or not that survives to this temperature.", "The force constants were fitted to the forces in 70 randomly displaced supercells, with Born charges found by perturbation theory with PBEsol+U, on the crystal as relaxed in that, with a U of 3.32 eV on Co.", "The forces are those of the ferromagnetic state that was calculated, at 0 K. Heat that the spins carry is left out, and so is their scattering of phonons. That scattering would lower the lattice's part, above all where the spins are disordered. In our test at 300 K, MnF₂, MnO and MnTe, and NiO and Fe₂O₃ with a U, came out at 0.7 to 1.4 times their measured conductivities, but Cr₂O₃ at 3.4 times.", "The strongest bonds set the cubic forces' share, which says little of a loosely held atom.", "The carriers' medians are weighted by the heat that each mode carries, and that of the free path needn't be the product of the other two. These medians follow whichever modes still carry the heat, so more scattering can raise them.", "Branches are counted from the lowest at each wavevector.", "The phonons' mesh has 135 wavevectors, and a listed mode's share of the heat is that of all its equivalent wavevectors together. The modes nearest Γ also stand for the longer waves that the mesh misses, so their shares, and those of the lowest frequencies, depend on the mesh.", "Tunnelling between branches is in the conductivity, and is left out of the shares of the heat and of the medians.", "The grains' walls are taken to scatter every phonon. The values by axis within one grain have the bulk crystal's tunnelling.", "An element's sites are numbered in the order in which the structure lists them.", "The heat capacity and the diffusivity too are the vibrations' alone.", "Wavevectors q are in the reciprocal axes of the conventional cell.", "The remaining notes are on the crystal's structure and ground state.", "The measured crystal that matches it was made under high pressure, and may be only metastable at normal pressure.", "In our tests on oxides, the gap in r²SCAN with a U missed measured ones by 0.5 eV on average, and was about as often too wide as too narrow.", "r²SCAN+U can choose the wrong magnetic order, or give one to a crystal that really has none."], "caution": "The crystal's structure or ground state is in some doubt; see the notes after the results.", "values": {"conductivity_W_per_m_K": 12, "conductivity_by_axis_W_per_m_K": {"a": 11, "b": 14, "c": 10}, "principal_conductivities_W_per_m_K": [10, 11, 14], "isotopically_pure_conductivity_W_per_m_K": 12, "conductivity_in_100_nm_grains_W_per_m_K": 7.7, "conductivity_by_axis_within_one_100_nm_grain_W_per_m_K": {"a": 7.0, "b": 9.1, "c": 7.0}, "frequency_below_which_heat_is_carried_in_100_nm_grains_cm-1": {"50%": 134, "90%": 348}, "percent_of_heat_by_the_lowest_three_branches_in_100_nm_grains": 56, "lattice_thermal_diffusivity_mm2_per_s": 4.1, "isochoric_heat_capacity_MJ_per_m3_K": 2.98, "heat_carriers": {"median_free_path_nm": 51, "median_speed_km_per_s": 5.5, "median_lifetime_ps": 9.1, "percent_of_heat_capacity_that_carries_half_the_heat": 0.62}, "frequency_below_which_heat_is_carried_cm-1": {"50%": 113, "90%": 281}, "percent_of_heat_by_frequency_cm-1": {"0 to 100": 46, "100 to 150": 24, "150 to 200": 9, "200 to 250": 7, "250 to 300": 4, "300 to 350": 3, "350 to 400": 2, "over 400": 4}, "percent_of_heat_by_branch": {"1": 18, "2": 31, "3": 22, "4": 3, "5": 4, "6": 2, "7 to 102": 21}, "modes_that_carry_the_most_heat": [{"branch": 2, "at": "q = (1/5, 1/9, 0)", "equivalent_wavevectors": 4, "frequency_cm-1": 81, "speed_km_per_s": 6.0, "lifetime_ps": 38, "percent_of_heat": 7.3}, {"branch": 3, "at": "q = (0, 1/9, 0)", "equivalent_wavevectors": 2, "frequency_cm-1": 91, "speed_km_per_s": 10, "lifetime_ps": 22, "percent_of_heat": 6.5}, {"branch": 2, "at": "q = (0, 1/9, 1/3)", "equivalent_wavevectors": 4, "frequency_cm-1": 92, "speed_km_per_s": 5.8, "lifetime_ps": 23, "percent_of_heat": 5.0}, {"branch": 3, "at": "q = (1/5, 0, 0)", "equivalent_wavevectors": 2, "frequency_cm-1": 97, "speed_km_per_s": 9.6, "lifetime_ps": 14, "percent_of_heat": 4.0}, {"branch": 3, "at": "q = (0, 0, 1/3)", "equivalent_wavevectors": 2, "frequency_cm-1": 122, "speed_km_per_s": 8.4, "lifetime_ps": 10, "percent_of_heat": 3.1}, {"branch": 2, "at": "q = (1/5, 1/9, −1/3)", "equivalent_wavevectors": 4, "frequency_cm-1": 94, "speed_km_per_s": 5.6, "lifetime_ps": 14, "percent_of_heat": 2.7}, {"branch": 2, "at": "q = (0, 1/9, 0)", "equivalent_wavevectors": 2, "frequency_cm-1": 52, "speed_km_per_s": 6.0, "lifetime_ps": 27, "percent_of_heat": 2.6}, {"branch": 3, "at": "q = (1/5, 1/9, 0)", "equivalent_wavevectors": 4, "frequency_cm-1": 127, "speed_km_per_s": 8.5, "lifetime_ps": 5.9, "percent_of_heat": 2.3}], "heat_capacity_weighted_anharmonic_linewidth_percent_of_frequency": 0.99, "cubic_forces_at_classical_thermal_displacements_percent_of_harmonic": 11, "four_phonon_percent_of_heat_carrying_phonons_scattering": 3, "tunnelling_percent_of_conductivity": 6}, "structure": {"cell": {"a": 7.196, "b": 4.361, "c": 9.524, "beta": 108.32}, "sites": [["Co", "2a", 0, 0, 0], ["Al", "4e", 0.2036, 0.0206, 0.3319], ["Al", "4e", 0.425, 0.0048, 0.1087], ["B", "4e", 0.2093, 0.5706, 0.1492], ["O", "4e", 0.0412, 0.7078, 0.1852], ["O", "4e", 0.2127, 0.6985, 0.0046], ["O", "4e", 0.2192, 0.241, 0.156], ["O", "4e", 0.3799, 0.7424, 0.2575], ["O", "4e", 0.3869, 0.215, 0.9386]], "relaxed_in": "r²SCAN+U (U = 2.3 eV on Co)", "starting_structure": "a measured one from the Crystallography Open Database"}, "ground_state": {"method": "r²SCAN+U", "program": "dft", "energy_above_hull_meV_per_atom": 14, "magnetic_order": "ferromagnetic", "kind_of_order_is_decided_in_this_method": false}, "notes_on_the_results": {"notes": ["The direction of the lowest principal value lies 15° from c.", "The conductivity would be 3% higher without four-phonon scattering, and unchanged in the relaxation-time approximation.", "Our own correction for the longest sound waves, which phono3py's mesh samples poorly, gives 19% of the conductivity.", "Tunnelling isn't calculated again for the mean values without four-phonon scattering, with one isotope of each element and in grains, but is held at 0.70 W/(m K).", "By the fitted force constants, the lowest optical mode at Γ is 152 cm⁻¹, with 80% of its kinetic energy on Co and 10% on Al; and the lowest mode of the waves that double the cell, at q = (0, 0, 1/2), is 99 cm⁻¹, with 41% of its kinetic energy on O, 34% on Al (18% on Al2 and 16% on Al1) and 20% on Co.", "A separate calculation of its harmonic spectrum, by frozen waves, found no imaginary mode at its own wavevectors.", "The remaining notes are on the crystal's structure and ground state.", "The magnetic order is undecided, since the lowest states are too close to rank with confidence.", "The gap depends on the order: in r²SCAN+U and on the same k-points, another state, with opposed spins and no net moment, has a gap that is 0.09 eV wider."]}, "run_times": {"this_property": ["Drawing of randomly displaced supercells: 4 s on 4 vCPUs (Intel Xeon).", "r²SCAN+U single point, 74 runs (spin-polarised): from 43 s (136 atoms, 4 k-points) to 4.8 min (170 atoms, 4 k-points) on 16 vCPUs, summing to 2.1 h.", "PBEsol+U single point, 2 runs (34 atoms, 36 k-points, spin-polarised): 24 to 32 s each on 4 vCPUs (AMD EPYC).", "PBEsol+U single point (34 atoms, 140 k-points, spin-polarised): 17 s on 16 vCPUs (AMD EPYC).", "PBEsol+U search for the lowest filling of the orbitals (34 atoms, 12 k-points, spin-polarised, light settings): 3.8 min on 4 vCPUs (AMD EPYC).", "PBEsol+U relaxation (34 atoms, 36 k-points, spin-polarised, 5 steps): 13 s on 16 vCPUs (AMD EPYC).", "PBEsol+U single point with band energies, 3 runs (34 atoms, 140 k-points, spin-polarised): from 26 s (bands at 17 k-points) to 33 s (bands at 86 k-points) on 16 vCPUs (AMD EPYC), summing to 91 s.", "PBEsol+U DFPT permittivity and Born charges with their ground state (34 atoms, 36 k-points, 144-point k-mesh for the field's response in a reduced basis, spin-polarised): 4.6 min on 16 vCPUs (AMD EPYC).", "phono3py and FourPhonon, phonon Boltzmann transport with three-phonon scattering and randomly sampled four-phonon processes, after a fit of force constants to given forces (34 atoms, 135 three-phonon q-points): 9.8 min on 16 vCPUs (Intel Xeon).", "Together these used 39 vCPU-hours."]}}